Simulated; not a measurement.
{"material": "amorphous Si₇₂Ti₁₆Al₁₂ oxide", "family": "silicate glasses and oxynitrides", "design": {"base": "Si", "second": "Al", "second_percent": 12, "third": "Ti", "third_percent": 16, "fourth": null, "fourth_percent": 0, "nitrogen": 0}, "nominal_atomic_percent": {"Al": 4.08, "O": 65.99, "Si": 24.49, "Ti": 5.44}, "method": "One cell of this glass, which learned potentials quenched from the melt and DFT then relaxed. One cell's values scatter about the glass's. Springs kept the hot anions from pairing. So fast a quench leaves more disorder than a real glass has, and the composition may really crystallise or unmix. VASP then calculated the cells in r²SCAN+rVV10 at one k-point, without spin. A learned potential proposes how the ions follow a strain or a field, and directions in which it slides are pinned. That can leave one cell's modulus a fifth too high. The moduli are Voigt's averages, an upper bound. Neighbours are counted within 1.32 times the cation's usual distance to its three nearest anions, and their means are over the cations. The mean bond length averages each kind of bond's median. The formation energy is from the elements' crystals and molecules, with no correction. The electrons' responses are plain r²SCAN's. The spectrum is of independent electrons on a finer mesh, with the empty bands raised by HSE06's shift. Tauc's line is fitted where α is 30,000 to 200,000 per cm, and no gap is given where it ends well below the cells' lowest transitions. The index is at 633 nm, from ε∞ in a finite field, with that spectrum's dispersion.", "check_against_measurements": {"summary": "Against measurements on dense films and bulk glasses of oxides and oxynitrides, this method's mean error, and its root-mean-square error in a change, were: density 1% low and 5% (45 cases); Young's modulus 18% low and 21% (29 cases); index 1% high and 3% (34 cases); dielectric constant κ 3% low and 37% (76 cases); Tauc gap 13% low and 23% (31 cases, and 1 with no value). Over amorphous materials of all sorts, they were 1% high and 2% for 50 bond lengths, and 1% high and 13% for 53 coordination numbers. No formation energy or thermal conductivity was compared.", "properties": {"density": {"bar": "met", "least_change_taken_as_resolved": "12%"}, "Young's modulus": {"bar": "missed, with an error in a change of 21% (23% among films), against a bar of 11% and 64% for predicting no change", "least_change_taken_as_resolved": "26%"}, "refractive index": {"bar": "missed, with an error in a change of 4.1% among films, against a bar of 3.5% and 19% for predicting no change", "least_change_taken_as_resolved": "7%"}, "dielectric constant κ": {"bar": "missed, with an error in a change of 37% (45% among films), against a bar of 15% and 90% for predicting no change", "least_change_taken_as_resolved": "57%"}, "Tauc gap": {"bar": "missed, with an error in a change of 23%, against a bar of 9% and 39% for predicting no change", "least_change_taken_as_resolved": "26%"}, "mean bond length": {"bar": "missed, with an error in a change of 2.7% among films, against a bar of 2% and 22% for predicting no change", "least_change_taken_as_resolved": "4%"}, "mean coordination number": {"bar": "missed, with an error in a change of 13% (15% among films), against a bar of 10% and 69% for predicting no change", "least_change_taken_as_resolved": "17%"}}}, "atoms_in_the_cell": {"Al": 4, "O": 66, "Si": 24, "Ti": 6}, "density_g_per_cm3": 2.596, "youngs_modulus_gpa": 80.169, "mean_coordination": 4.176, "mean_bond_length_angstrom": 1.688, "formation_energy_ev_per_atom": -3.009, "static_dielectric_constant": 5.607, "refractive_index": 1.626, "tauc_gap_ev": 4.508, "bulk_modulus_gpa": 45.03, "shear_modulus_gpa": 33.313, "electronic_dielectric_constant": 2.587, "hse06_gap_between_levels_at_gamma_ev": 4.389, "failures": [], "structure_from_the_learned_potential": {"cubic_cell_side_angstrom": 11.134, "positions_angstrom": {"Al": [[10.279, 7.722, 8.778], [0.47, 6.274, 10.733], [6.732, 0.568, 6.164], [8.158, 3.344, 1.278]], "O": [[4.174, 4.388, 10.188], [0.801, 0.783, 4.441], [9.307, 2.115, 0.945], [9.813, 6.903, 7.352], [1.381, 4.867, 10.238], [10.702, 0.659, 10.306], [10.44, 5.281, 5.331], [1.816, 1.231, 6.889], [8.602, 2.908, 4.801], [6.203, 2.184, 5.667], [3.452, 2.929, 8.039], [5.602, 10.165, 5.943], [11.041, 3.279, 3.206], [7.748, 7.27, 1.298], [8.701, 4.493, 2.653], [7.859, 3.665, 7.071], [6.832, 0.515, 2.729], [2.451, 9.407, 1.689], [7.335, 2.618, 9.399], [5.072, 8.268, 1.413], [3.313, 7.373, 3.15], [0.816, 7.038, 9.018], [1.481, 5.474, 2.983], [5.738, 5.807, 0.748], [4.304, 6.962, 10.053], [10.273, 9.692, 0.435], [8.315, 9.489, 3.216], [7.727, 5.247, 9.06], [9.782, 6.628, 10.154], [8.246, 0.022, 10.142], [9.493, 0.695, 3.267], [10.076, 4.066, 9.558], [0.529, 2.813, 0.238], [7.393, 0.533, 7.725], [8.538, 6.744, 3.872], [5.547, 4.36, 8.027], [2.45, 3.08, 2.151], [11.1, 9.746, 3.194], [10.813, 5.359, 1.028], [8.389, 4.84, 0.337], [6.047, 6.692, 3.24], [2.788, 2.485, 4.738], [4.205, 9.555, 10.005], [4.444, 9.738, 3.417], [5.518, 8.3, 8.012], [2.943, 8.109, 8.134], [10.373, 7.557, 2.206], [6.58, 2.708, 1.331], [0.944, 2.662, 8.754], [3.133, 10.997, 5.255], [1.24, 6.666, 6.523], [10.586, 7.988, 5.168], [1.088, 7.664, 0.393], [6.657, 7.498, 5.693], [3.893, 4.69, 3.55], [4.776, 2.162, 3.127], [6.873, 4.882, 4.987], [4.111, 8.387, 5.672], [7.926, 11.121, 5.13], [9.969, 9.395, 9.024], [0.412, 0.721, 1.738], [5.688, 0.69, 9.624], [4.768, 0.684, 0.989], [3.213, 5.73, 1.121], [2.812, 0.87, 9.465], [3.046, 5.516, 8.022]], "Si": [[7.256, 3.394, 5.605], [2.029, 6.787, 7.923], [8.998, 5.182, 10.017], [7.056, 3.912, 8.427], [9.744, 10.458, 10.208], [4.336, 5.716, 11.09], [7.245, 0.96, 9.238], [8.087, 11.065, 3.565], [5.755, 1.508, 2.005], [3.499, 3.093, 3.398], [3.038, 5.843, 2.754], [2.27, 1.861, 8.304], [7.034, 6.423, 4.485], [11.031, 0.249, 3.218], [10.79, 6.679, 6.098], [6.176, 7.079, 1.663], [4.017, 4.329, 8.566], [4.247, 8.249, 9.086], [3.767, 8.72, 2.326], [10.72, 1.498, 0.562], [4.199, 9.873, 4.985], [0.461, 3.61, 9.925], [5.569, 8.449, 6.415], [2.117, 1.13, 5.313]], "Ti": [[4.231, 0.182, 10.44], [9.139, 6.14, 1.766], [0.549, 8.967, 1.392], [9.756, 4.085, 4.165], [0.915, 4.076, 1.96], [9.675, 8.392, 3.676]]}}, "structure_relaxed_by_dft": {"cubic_cell_side_angstrom": 11.077, "positions_angstrom": {"Al": [[10.213, 7.695, 8.728], [0.479, 6.268, 10.687], [6.698, 0.559, 6.15], [8.108, 3.327, 1.255]], "O": [[4.141, 4.319, 10.144], [0.801, 0.79, 4.429], [9.275, 2.117, 0.926], [9.755, 6.811, 7.336], [1.386, 4.875, 10.149], [10.65, 0.655, 10.225], [10.371, 5.227, 5.275], [1.824, 1.139, 6.882], [8.516, 2.842, 4.735], [6.136, 2.162, 5.657], [3.445, 2.861, 8.006], [5.595, 10.098, 5.917], [10.983, 3.21, 3.162], [7.709, 7.254, 1.259], [8.649, 4.458, 2.624], [7.831, 3.643, 7.017], [6.788, 0.515, 2.751], [2.465, 9.456, 1.638], [7.308, 2.635, 9.364], [5.046, 8.242, 1.351], [3.256, 7.387, 3.092], [0.813, 7.044, 8.974], [1.445, 5.447, 3.014], [5.697, 5.749, 0.762], [4.263, 6.901, 10.01], [10.205, 9.642, 0.436], [8.269, 9.43, 3.211], [7.677, 5.265, 8.99], [9.736, 6.622, 10.127], [8.17, 0.039, 10.143], [9.453, 0.689, 3.234], [10.019, 4.066, 9.491], [0.561, 2.805, 0.212], [7.304, 0.515, 7.729], [8.509, 6.695, 3.798], [5.514, 4.336, 7.967], [2.453, 3.072, 2.167], [11.073, 9.696, 3.177], [10.777, 5.322, 1.017], [8.338, 4.822, 0.323], [6.003, 6.697, 3.215], [2.785, 2.483, 4.766], [4.206, 9.506, 9.954], [4.477, 9.69, 3.379], [5.521, 8.229, 7.985], [2.946, 8.067, 8.076], [10.332, 7.523, 2.168], [6.537, 2.664, 1.29], [0.93, 2.66, 8.676], [3.133, 10.921, 5.193], [1.229, 6.603, 6.48], [10.511, 7.943, 5.164], [1.139, 7.646, 0.393], [6.677, 7.455, 5.666], [3.865, 4.705, 3.584], [4.775, 2.187, 3.149], [6.831, 4.853, 4.936], [4.123, 8.31, 5.625], [7.919, 11.072, 5.137], [9.868, 9.36, 8.961], [0.432, 0.715, 1.71], [5.617, 0.758, 9.64], [4.698, 0.639, 1.056], [3.164, 5.672, 1.131], [2.736, 0.85, 9.488], [3.026, 5.466, 7.975]], "Si": [[7.197, 3.365, 5.562], [2.019, 6.746, 7.878], [8.944, 5.184, 9.951], [7.026, 3.913, 8.372], [9.667, 10.413, 10.157], [4.293, 5.65, 11.045], [7.178, 0.98, 9.233], [8.051, 11.009, 3.567], [5.712, 1.495, 2.017], [3.491, 3.103, 3.426], [2.998, 5.835, 2.765], [2.246, 1.817, 8.284], [7.009, 6.393, 4.439], [10.994, 0.26, 3.194], [10.72, 6.611, 6.067], [6.138, 7.054, 1.63], [3.991, 4.278, 8.517], [4.24, 8.191, 9.046], [3.759, 8.72, 2.271], [10.684, 1.5, 0.535], [4.206, 9.802, 4.943], [0.464, 3.617, 9.848], [5.575, 8.39, 6.387], [2.123, 1.108, 5.302]], "Ti": [[4.177, 0.175, 10.44], [9.088, 6.129, 1.748], [0.578, 8.957, 1.365], [9.693, 4.012, 4.122], [0.918, 4.06, 1.949], [9.655, 8.36, 3.647]]}}, "run_times": ["melt and quench on the learned potential PET-MAD-S 1.6 (with VASP's single points, to correct its pressure), 6 runs (97 to 100 atoms): 7,758 to 8,314 s each on 4 vCPUs (AMD EPYC).", "r²SCAN+rVV10 relaxation in VASP, 6 runs (97 to 100 atoms): 368 to 2,420 s each on 16 vCPUs (AMD EPYC, Intel Xeon).", "r²SCAN response to a field in VASP, 4 runs (97 to 100 atoms): 1,287 to 2,183 s each on 16 vCPUs (AMD EPYC).", "r²SCAN+rVV10 force constants in VASP, 4 runs (97 to 100 atoms): 740 to 1,222 s each on 16 vCPUs (AMD EPYC, Intel Xeon).", "r²SCAN+rVV10 elastic constants in VASP, 4 runs (97 to 100 atoms): 737 to 1,630 s each on 16 vCPUs (AMD EPYC, Intel Xeon).", "HSE06 levels in VASP, 4 runs (97 to 100 atoms): 97 to 184 s each on 16 vCPUs (AMD EPYC).", "r²SCAN optical spectrum in VASP, 4 runs (97 to 100 atoms): 381 to 937 s each on 16 vCPUs (AMD EPYC, Intel Xeon).", "r²SCAN response to a field in VASP (again, by damped steps, as the Born charges had missed their sum rule), 3 runs (100 atoms): 1,617 to 2,883 s each on 16 vCPUs (AMD EPYC, Intel Xeon).", "r²SCAN+rVV10 elastic constants in VASP, with no result, 2 runs: 1,397 to 1,668 s each on 16 vCPUs (AMD EPYC)."]}